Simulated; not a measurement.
{"formula": "Nb2O5", "space_group": "C2/m", "property": "point defect", "of": {"defect": "C on O's site", "site": ["O", "2a", 0, 0, 0]}, "method": {"name": "r²SCAN supercell at one k-point, searched from several starting structures in PBEsol, corrected for its size, and set against HSE06's band edges, with the energies of the states that are stable or nearly so from a larger supercell of 140 atoms", "program": "VASP 6.6.1, with our DFT code for the band edges and the permittivity, and pydefect 0.10.1 for the correction", "known_error": "Twenty-four acceptors' levels were 0.26 eV from measured ones on average, and mostly too deep; formation energies were 0.5 eV off for Schottky and Frenkel pairs, nearly all in halides, and a like calculation of neutral oxygen vacancies was 0.8 eV off; those tests had no larger supercell, with which 21 acceptors' error fell from 0.22 to 0.16 eV."}, "notes": ["The remaining notes are on the crystal's structure and ground state.", "The gap in r²SCAN is typically 20 to 30% too narrow, by our tests."], "caution": "Some of these results are doubtful; see the notes after them.", "structure": {"cell": {"a": 12.895, "b": 3.824, "c": 3.983, "beta": 90.7}, "sites": [["Nb", "4i", 0.1463, 0, 0.0664], ["O", "2a", 0, 0, 0], ["O", "4i", 0.1487, 0, 0.512], ["O", "4i", 0.3152, 0, 0.996]], "relaxed_in": "r²SCAN", "starting_structure": "a calculated one from the Materials Project"}, "values": {"host_band_gap_eV": 3.72, "stable_charges": null, "transition_levels": [{"charges": "+4/+3", "above_valence_band_eV": 2.72, "below_conduction_band_eV": 1.0}, {"charges": "+3/+2", "above_valence_band_eV": null, "below_conduction_band_eV": null}, {"charges": "+2/0", "above_valence_band_eV": null, "below_conduction_band_eV": null}, {"charges": "0/-2", "above_valence_band_eV": 3.48, "below_conduction_band_eV": 0.24}], "growth_for_these_energies": {"favours_the_defect": "most", "chemical_potentials_from_elements_at_0_K_eV": {"C": 0.0, "O": -2.84}, "in_equilibrium_with": ["elemental C", "solid Nb₁₂O₂₉ from the Materials Project"]}, "unpaired_electrons": {"+4": 0, "+3": 1, "+2": 0, "0": 0, "-2": 0}, "capture_of_a_carrier": {"charge_before": 0, "captures": "hole", "zero_phonon_line_eV": 2.51, "relaxation_energy_eV": 0.72, "mean_phonon_energy_meV": 84, "huang_rhys_factor": 8.6, "classical_barrier_to_nonradiative_capture_eV": 1.11, "emission_peak_if_radiative_eV": 1.79, "emission_width_at_300_K_eV": 0.6}}, "ground_state": {"method": "r²SCAN", "program": "our DFT code", "energy_above_hull_meV_per_atom": 8, "magnetic_order": "none"}, "notes_on_the_results": {"notes": ["Charges from +4 to −2 were calculated, in a supercell of 63 atoms whose images lie 9.5 Å apart. There, at one mean-value k-point, away from Γ, VASP relaxed 120 defect structures with PBEsol, and then, with r²SCAN, the best at each charge that the defect held. A relaxation stops, often at its first step in the second functional, once it is predicted to gain under 4 meV more in the first or 8 meV in the second, and that gain is counted. One that runs out of steps may have up to 50 meV left. The size correction (after Kumagai and Oba) uses a static permittivity of 12 to 27 by axis. Each of three sites of O had its own search through the charges. The numbers here are for the site O1, on which the defect costs least in r²SCAN, to within 0.05 eV, at a charge of 0.", "Aligned by the mean electrostatic potential, HSE06's valence-band top lies 0.70 eV below r²SCAN's, and its conduction-band bottom 0.34 eV above r²SCAN's, whose gap is 2.69 eV with the supercell's settings. Unless it is said below, a deep level stays put while those edges move, so its depth changes by that edge's shift.", "With r²SCAN, VASP also relaxed the states that are stable or nearly so in a larger supercell, of 140 atoms whose images lie 12.9 Å apart, and corrected them likewise. That changed their energies by +0.28 eV at +4, +0.30 eV at +3, +0.30 eV at +2, +0.20 eV at +1, +0.25 eV at 0, −0.02 eV at −1 and +0.13 eV at −2. The results include those changes, while the structures, the relaxation that follows a capture and any other state's energy are the first cell's. Counting from the valence-band top, the first cell alone gave (+4/+3) at 2.70 eV; (+3/0) at 2.84 eV; (0/−2) at 3.54 eV. Not all of that is settled. A still larger cell might move the formation energy by up to as much again, either way.", "The level (0/−2) takes more than one electron at once (negative U), and there the charge −1 lies 0.18 eV higher.", "At a charge of −2, it has 2 Nb at 1.88 Å, where O had 2 Nb at 1.90 Å. At a charge of 0, it has 1 O at 1.35 Å and 2 Nb at 2.06 Å, where O had 2 Nb at 1.90 Å, and lies 0.9 Å off the site, and one O atom has moved 0.7 Å towards the defect's site. At a charge of +3, with one unpaired electron and 48% of the atoms' spin on one Nb, it has 2 O at 1.30 Å, where O had 2 Nb at 1.90 Å (of which 2 Nb are now 2.13 to 2.78 Å away), and lies 1.2 Å off the site, and one O atom has moved 1.3 Å towards the defect's site. At a charge of +4, it has 2 O at 1.29 Å, where O had 2 Nb at 1.90 Å (of which 2 Nb are now 2.19 to 2.80 Å away), and lies 1.2 Å off the site, and one O atom has moved 1.3 Å towards the defect's site.", "At a charge of +2 it or the atoms near it can rearrange, but the best such structure that was found misses being stable by 0.74 eV where it comes nearest: it has 1 O at 1.23 Å, where O had 2 Nb at 1.90 Å (of which 2 Nb are now 2.34 to 2.61 Å away), and lies 1.0 Å off the site, and one Nb atom has moved 0.9 Å away from the defect's site.", "At a charge of 0 the defect can capture a hole from the valence-band top, which frees 2.51 eV. The atoms then move, by 1.9 amu^½ Å in mass-weighted distance, and give 0.72 eV to phonons, so the emission peaks at 1.79 eV. Of that relaxation, 0.32 eV is the correction for the cell's size, mostly for the ions' polarisation beyond it. The motion and its forces are only those within the cell. By the forces that set off that motion, the phonons' mean energy is 84 meV, and so the Huang–Rhys factor is 8.6. That makes the band 0.58 eV wide at half its height in the cold, and 0.60 eV at 300 K. The two states' parabolas cross 1.1 eV up, which is the classical barrier to capture without light. Any error in HSE06's gap passes into these energies. This capture is at the level (+1/0), 2.51 eV above the valence-band top and 1.21 eV below the conduction-band bottom. That isn't among the levels above, since the state at a charge of +1 misses being stable by 0.32 eV where it comes nearest. In that state, with one unpaired electron and 78% of the atoms' spin on one C, two Nb and one O, it has 1 O at 1.31 Å, where O had 2 Nb at 1.90 Å (of which 2 Nb are now 2.12 to 2.19 Å away), and lies 0.9 Å off the site, and one O atom has moved 0.8 Å towards the defect's site. Stiff modes rule the phonons' mean energy, so the Huang–Rhys factor is a lower bound. The hole is taken from its band's edge, though by this method it first traps itself in this crystal, by 0.53 eV, which would lower the zero-phonon line by as much. In our tests in GaN, this method's emission peaks were 0.15 to 0.9 eV too low.", "That near the conduction-band bottom, and at so high a charge, (0/−2) may not lie in the gap at all, given the error of the correction for the cell's size.", "The levels on the other sites are only for information, and are from r²SCAN's energies in the first supercell, counted from HSE06's valence-band top. On O3 it costs 0.85 eV less in mid-gap, and has (+4/−2) at 3.09 eV. On O2 it costs 1.05 eV less in mid-gap, and has (+4/+2) at 3.02 eV; (+2/+1) at 3.14 eV; (+1/0) unsettled at 3.51 eV.", "The closed shell at a charge of +2 came out unstable beside a stable open one, from whose structure it wasn't started. So a lower form or spin of it may have been missed, and its energy and levels aren't settled. That charge may be the lowest in mid-gap, so the energy there isn't settled.", "These numbers aren't settled, and are only for information. The charges that came out stable are +4, +3, 0 and −2. With the Fermi level at the valence-band top, the formation energy came out at −0.80 eV at a charge of +2. Counted from the valence-band top, the runs put the level (+3/0) at 2.83 eV. In mid-gap the formation energy came out at 0.36 eV.", "O₂ is taken as no richer than at 1000 K and 1 bar, and all else is at 0 K. With the Fermi level less than 1.77 eV above the valence-band top its energy is below zero, so it would form until it had pushed the Fermi level back.", "The level (0/−2) lies inside r²SCAN's own conduction band, and would leave the gap if it moved with that edge to HSE06's. No charge more positive than +4 was calculated, though it may reach one, so a level may be missing, and the formation energy too high. Only the nearest neighbours are listed, so longer bonds may be left out. An element's sites are numbered in the order in which the structure lists them. In such a compound of Nb, HSE06's gap may be too wide as well as too narrow, and the levels' depths err with it. The edges' error also passes into the formation energies of charged states, and of those with a shallow or localised carrier.", "The remaining notes are on the crystal's structure and ground state.", "The crystal lies 8 meV per atom above another structure of this formula, a measured one (COD 1528678) in space group C2/c."]}, "run_times": {"this_property": ["Our DFT code, r²SCAN single point (7 atoms, 100 k-points): 2 s on 4 vCPUs (AMD EPYC 9R45).", "Our DFT code, HSE06 single point with band energies (7 atoms, 100 k-points, bands at 3 k-points): 19 s on 16 vCPUs (AMD EPYC).", "Our DFT code, r²SCAN single point with band energies (7 atoms, 192 k-points, bands at 4 k-points): 5 s on 4 vCPUs (Intel Xeon Platinum 8488C).", "Our DFT code, r²SCAN DFPT Γ-point phonons, permittivity and Born charges with their ground state (7 atoms, 100 k-points, further k-points of its own for the field's response): 43 s on 4 vCPUs (Intel Xeon 6975P-C).", "pydefect, finite-size charge corrections, 129 runs: 2 to 5 s each on 4 vCPUs (AMD EPYC), summing to 4.6 min.", "Its runs, timed or not, include those on the perfect crystal, and any on an element, but not those behind its hull of competing phases."]}}